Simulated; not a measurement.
{"formula": "Ba2ZnPtO6", "space_group": "Fm-3m", "property": "Bader charges", "method": {"name": "r²SCAN, with Bader's analysis of the density", "program": "our DFT code", "known_error": "In our tests on over 100 crystals, our DFT code's and VASP's mean charges of an element differed by 0.01 e in the median, and by about 0.3 e at most, in perchlorates, where our DFT code's match a calculation with all the electrons."}, "notes": ["A Bader charge is not an oxidation state: in a salt it's usually smaller, and in an alloy it also counts how the atoms share the space.", "Our own script averages the atoms' charges, and gives any maximum of the density on a bond between two like atoms of a non-metal or metalloid to those atoms.", "Electrons between the atoms, as in an electride, count as an atom's unless the density has a maximum there.", "The values leave out spin–orbit coupling.", "The remaining notes are on the crystal's structure and ground state.", "Without a U, r²SCAN can turn an insulating oxide or halide with moments into a metal.", "The magnetic orders were compared without spin–orbit coupling, which is strong on Pt, and can change which is lowest.", "r²SCAN can give a metal moments that are too large, or that the real one lacks, and can choose the wrong order."], "caution": "The crystal's structure or ground state is in some doubt; see the notes after the results.", "values": {"mean_charges_e": {"Ba": 1.6, "Zn": 1.45, "Pt": 1.9, "O": -1.09}, "mean_basin_volumes_Å3": {"Ba": 21.0, "Zn": 8.3, "Pt": 10.9, "O": 11.9}}, "structure": {"cell": {"a": 8.1}, "sites": [["Ba", "8c", 0.25, 0.25, 0.25], ["Zn", "4a", 0, 0, 0], ["Pt", "4b", 0.5, 0.5, 0.5], ["O", "24e", 0.2575, 0, 0]], "relaxed_in": "r²SCAN", "starting_structure": "a calculated one from the Alexandria database"}, "ground_state": {"method": "r²SCAN", "program": "our DFT code", "energy_above_hull_meV_per_atom": 27, "magnetic_order": "ferromagnetic"}, "notes_on_the_results": {"notes": ["The remaining notes are on the crystal's structure and ground state.", "By the formula's charges, its Pt has four 5d electrons, and in an octahedron spin–orbit coupling usually leaves such an ion with no moment (J = 0). So the real crystal may well have no moments on Pt, and no order of them. In our tests K₂OsBr₆ and Ba₂YIrO₆ kept their moments even with the coupling, though both are really non-magnetic (Warzanowski et al., doi:10.1103/PhysRevB.108.125120, 2023; and Hammerath et al., arXiv:1707.06027, 2017)."]}, "run_times": {"this_property": ["Our DFT code, r²SCAN single point with Bader charges (10 atoms, 9×9×9 k-mesh, spin-polarised): 29 s on 4 vCPUs (AMD EPYC)."]}}